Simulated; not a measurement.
{"formula": "La2Pt3InGa4", "space_group": "P-4m2", "property": "optical response and colour of a metal", "method": {"name": "r²SCAN", "program": "dft", "known_error": "In our tests on 21 metals, its reflectance near 633 nm missed the measured one by 4 percentage points in the median, but by 19 to 28 in copper, TiN and AuAl₂, and in an earlier test by 38 in VN."}, "notes": ["The spectrum is that of independent particles, without local fields or spin–orbit coupling. The free electrons' damping isn't calculated, but taken as 0.1 eV. The transitions between bands are smeared by 0.1 eV, and their lifetimes, which would smooth peaks and dips, are left out.", "A reflectance is a flat surface's at normal incidence, and the colour is that of its mirror reflection in daylight. They and ε are means over polarisations. The film is free-standing and has that mean ε, and the sunlight is AM1.5G. The sphere is far smaller than the wavelength, and a value for a range is a mean over photon energy.", "r²SCAN misplaces the f levels of La, so the transitions from or to them are unreliable.", "The lowest plasmon is taken as the first energy at which ε₁ rises through zero with an ε₂ under 2, or under 5 if that zero is sharp. The strongest peak of energy loss can lie far higher. Over 8 eV ε₁ often grazes zero, so the plasmon can be many eV wide, and another zero could have counted. Its energy hasn't been tested against measurement."], "values": {"unscreened_plasma_energy_of_free_electrons_eV": 4.24, "least_unscreened_plasma_energy_over_polarisations_eV": 2.58, "polarisation_of_plasmon_and_onset": "across c", "lowest_plasmon_eV": 13.55, "interband_onset_eV": null, "reflectance_percent": {"450 nm": 48, "550 nm": 51, "633 nm": 54, "650 nm": 55}, "permittivity_at_633_nm": {"ε1": -3.4, "ε2": 15}, "interband_ε2": {"0.5 eV": 63, "0.75 eV": 38, "1 eV": 27, "1.25 eV": 23, "1.5 eV": 23, "2 eV": 15, "3 eV": 9.4, "5 eV": 8.2}, "plasmonic_quality_−ε1/ε2_at_633_nm": 0.23, "colour_CIELAB": {"L*": 77, "a*": 0, "b*": 3, "C*": 3}, "sunlight_absorbed_by_an_opaque_piece_percent": 41, "daylight_through_a_10_nm_film_percent": 30, "width_of_hyperbolic_range_eV": 0.0, "absorption_of_a_small_sphere_in_water_um2_per_um3": {"400 to 700 nm": 20, "700 to 1350 nm": 6.0}, "mean_interband_ε2_from_800_to_2500_nm": 31}, "structure": {"cell": {"a": 4.358, "c": 10.697}, "sites": [["La", "2g", 0, 0.5, 0.2614], ["Pt", "1a", 0, 0, 0], ["Pt", "2g", 0, 0.5, 0.6229], ["In", "1b", 0.5, 0.5, 0], ["Ga", "1c", 0.5, 0.5, 0.5], ["Ga", "1d", 0, 0, 0.5], ["Ga", "2g", 0, 0.5, 0.8541]], "relaxed_in": "r²SCAN", "starting_structure": "a calculated one from the Alexandria database"}, "ground_state": {"method": "r²SCAN", "program": "dft", "energy_above_hull_meV_per_atom": 26, "magnetic_order": "none"}, "notes_on_the_results": {"notes": ["The free electrons' plasma energy is 4.24 eV (4.9 across c and 2.6 along c). The plasmon is given for light polarised across c, where the crystal conducts best. That polarisation's ε₁ first rises through zero at 3.19 eV, but with an ε₂ of 8.7 that is too damped to count as a plasmon. The lowest zero that is sharp, or has little loss, is the plasmon at 13.55 eV.", "For light polarised across c, the ε₂ of the transitions between bands is already over 1 at 0.3 eV, the lowest energy that is looked at, so no onset is given. A clear window, in which it stays under 1 just above the plasmon, is looked for only where the plasmon lies under 5 eV.", "At 633 nm, depending on the polarisation, it reflects 51% across c and 60% along c, a contrast of 9 points.", "The absorption of a small sphere of it in water has no strong, clear peak between 0.5 and 5 eV, but rises to 62 μm² per μm³ by 5 eV. The sphere's plasmon needs ε₁ near −3.5 and a small ε₂.", "From 2.76 eV to 3.18 eV, ε₁ is negative for one polarisation and positive for another, and that is the widest of several such stretches. But to count as hyperbolic it has to be larger in size than ε₂ in both, and no such range is 0.05 eV wide. Within that stretch it comes nearest at 2.93 eV, where ε is −1.6 + 9.3i across c and 1.7 + 9.9i along c."]}, "run_times": {"this_property": ["r²SCAN single point with independent-particle optics (10 atoms, 294 k-points, 147-point k-mesh for the optics, 172 bands, k·p interpolation between the k-points): 98 s on 4 vCPUs (AMD EPYC)."]}}